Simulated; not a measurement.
{"formula": "TlC3H2Se", "space_group": "P-1", "property": "electric field gradients and quadrupole couplings", "method": {"name": "r²SCAN", "program": "dft", "known_error": "In our tests on 74 crystals, 83 quadrupole couplings of various elements lay typically 10% from the measured ones, and within 25% four times in five, though small ones can be far off."}, "notes": ["The gradients are for atoms at rest. Vzz is the tensor's principal value of largest size. A coupling is the size of eQVzz/h, for the isotope's tabulated quadrupole moment Q (Stone, IAEA, INDC(NDS)-0833, 2021). A site's number counts its element's sites in the structure's order.", "Spin–orbit coupling is left out, which can move the gradients at and beside Tl. In our tests it moved some heavy elements' by next to nothing, and Bi's in Bi₂Se₃ by over half.", "We haven't compared a gradient at Tl1 and Tl2 with measurement, so the known error doesn't cover it.", "Our tests had no ²H. Where water or a CH₃, NH₃ or NH₄ group turns, a measured coupling is an average, and can be far smaller.", "The remaining notes are on the crystal's structure and ground state.", "The gap in r²SCAN is typically 20 to 30% too narrow, by our tests.", "With spin–orbit coupling a gap in r²SCAN is usually too narrow, so it needn't be nearer the real one than the gap without."], "structure": {"cell": {"a": 6.749, "b": 7.004, "c": 9.885, "alpha": 71.04, "beta": 86.13, "gamma": 88.98}, "sites": [["Tl", "2i", 0.0511, 0.1006, 0.1414], ["Tl", "2i", 0.4837, 0.4019, 0.852], ["C", "2i", 0.0201, 0.519, 0.3531], ["C", "2i", 0.1164, 0.3635, 0.5962], ["C", "2i", 0.1361, 0.3817, 0.4516], ["C", "2i", 0.3615, 0.8668, 0.5905], ["C", "2i", 0.3793, 0.8878, 0.4453], ["C", "2i", 0.4819, 0.9782, 0.6476], ["H", "2i", 0.2088, 0.2561, 0.67], ["H", "2i", 0.2518, 0.7623, 0.6594], ["H", "2i", 0.2423, 0.287, 0.4163], ["H", "2i", 0.2845, 0.7975, 0.4054], ["Se", "2i", 0.0479, 0.5431, 0.1538], ["Se", "2i", 0.4515, 0.9539, 0.8468]], "relaxed_in": "r²SCAN", "starting_structure": "a measured one from the Crystallography Open Database"}, "values": {"sites": {"Tl1": {"Vzz_1e21_V_per_m2": 15.8, "asymmetry": 0.41}, "Tl2": {"Vzz_1e21_V_per_m2": 16.5, "asymmetry": 0.17}, "C1": {"Vzz_1e21_V_per_m2": -2.54, "asymmetry": 0.43}, "C2": {"Vzz_1e21_V_per_m2": 2.68, "asymmetry": 0.08}, "C3": {"Vzz_1e21_V_per_m2": 2.66, "asymmetry": 0.09}, "C4": {"Vzz_1e21_V_per_m2": 2.66, "asymmetry": 0.09}, "C5": {"Vzz_1e21_V_per_m2": 2.65, "asymmetry": 0.1}, "C6": {"Vzz_1e21_V_per_m2": -2.51, "asymmetry": 0.47}, "H1": {"Vzz_1e21_V_per_m2": 2.82, "asymmetry": 0.05, "Vzz_axis": "towards a neighbouring C", "isotope": "2H", "quadrupole_coupling_size_MHz": 0.195, "highest_NQR_line_MHz": 0.149}, "H2": {"Vzz_1e21_V_per_m2": 2.83, "asymmetry": 0.05, "Vzz_axis": "towards a neighbouring C", "isotope": "2H", "quadrupole_coupling_size_MHz": 0.196, "highest_NQR_line_MHz": 0.149}, "H3": {"Vzz_1e21_V_per_m2": 2.86, "asymmetry": 0.07, "Vzz_axis": "towards a neighbouring C", "isotope": "2H", "quadrupole_coupling_size_MHz": 0.197, "highest_NQR_line_MHz": 0.151}, "H4": {"Vzz_1e21_V_per_m2": 2.85, "asymmetry": 0.06, "Vzz_axis": "towards a neighbouring C", "isotope": "2H", "quadrupole_coupling_size_MHz": 0.197, "highest_NQR_line_MHz": 0.151}, "Se1": {"Vzz_1e21_V_per_m2": 40.4, "asymmetry": 0.16}, "Se2": {"Vzz_1e21_V_per_m2": 41.0, "asymmetry": 0.28}}}, "ground_state": {"method": "r²SCAN", "program": "dft", "energy_above_hull_meV_per_atom": 188, "magnetic_order": "none"}, "run_times": {"this_property": ["r²SCAN single point with electric field gradients (28 atoms, 96 k-points): 12 s on 16 vCPUs (AMD EPYC)."]}}